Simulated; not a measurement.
{"formula": "BaTm2CuO5", "space_group": "Pnma", "property": "a calculation that gave no result", "of": "the electronic and static permittivities, Born charges and optical vibrations at Γ", "method": {"name": "the dielectric response, starting from the crystal as relaxed in r²SCAN+rVV10", "program": "our DFT code", "in_general": "Perturbation theory gives the electronic permittivity and, except in most magnets, the Born charges. Where it can't take the ground state's functional, another stands in. Harmonic vibrations give the ions' part. Against measurements, r²SCAN's electronic permittivity was typically 5% off (HSE06's 2%), at worst 31% high or 66% low, and the top frequency 3%. Across 120 crystals, r²SCAN's static permittivity was typically 4% off below 20, and 21% above. Our DFT code gives the electrons' response and force constants. A repeat uses VASP. Our own scripts take slopes where runs give only forces or Berry phases, impose symmetry and sum rules, find the modes, and apply Gonze and Lee's formulas.", "caveats": ["Our PAW files hold the 4f electrons of Tm in the core, as those of a trivalent ion, so its 4f moments and levels are left out unless a method treats that shell by name."]}, "notes": ["Its times may leave out other runs that it had begun."], "structure": {"cell": {"a": 11.968, "b": 5.576, "c": 7.003}, "sites": [["Ba", "4c", 0.0955, 0.25, 0.0706], ["Tm", "4c", 0.2118, 0.25, 0.6171], ["Tm", "4c", 0.4256, 0.25, 0.8985], ["Cu", "4c", 0.3393, 0.25, 0.2854], ["O", "4c", 0.3982, 0.25, 0.5848], ["O", "8d", 0.0671, 0.5046, 0.6639], ["O", "8d", 0.2273, 0.0027, 0.3591]], "relaxed_in": "r²SCAN+rVV10", "starting_structure": "a calculated one from the Materials Project"}, "notes_on_the_results": {"notes": ["It was stopped before it finished."]}, "run_times": {"this_calculation": ["Our DFT code, r²SCAN+rVV10 finite-difference Γ-point phonons with their ground state, unfinished (72 atoms, 16 k-points, spin-polarised): 7.9 h on 16 vCPUs (AMD EPYC)."]}}